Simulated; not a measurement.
{"formula": "Ca3Zn2", "space_group": "Immm", "property": "relaxed structure and formation energy", "method": {"name": "r²SCAN", "program": "dft", "known_error": "On alloys and other crystals with few anions or none in our tests, it missed measured formation enthalpies by 0.05 eV per atom and volumes by 1.5% on average. Its competing phases and elements may have used any of our builds. Put on one zero, their energies agreed within 0.13 meV per atom in nine of ten, but about one magnetic run in fifty ended in another state."}, "notes": ["A learned potential took the relaxation's first steps, and DFT finished it. No distortion of lower symmetry was looked for, except any that an order of spins or orbitals brings, so the crystal may be unstable against one.", "The hull is built from a list of measured and predicted phases of these elements, in the same method. Most of those were relaxed by a learned potential and then loosely by DFT, which in a few left the potential's cell as it was.", "The states at the Fermi level are averaged over about 0.1 eV.", "A label such as Ca1 counts that element's sites, in the structure's order.", "The formation energy is relative to fcc Ca and hcp Zn."], "caution": "Some of these results are doubtful; see the notes after them.", "structure": {"cell": {"a": 4.937, "b": 6.577, "c": 8.671}, "sites": [["Ca", "2a", 0, 0, 0], ["Ca", "4j", 0.5, 0, 0.2945], ["Zn", "4h", 0, 0.1893, 0.5]], "relaxed_in": "r²SCAN", "before_relaxation": {"source": "a calculated one from the Alexandria database", "space_group": "Immm", "cell": {"a": 4.81, "b": 6.662, "c": 9.009}, "sites": [["Ca", "2a", 0, 0, 0], ["Ca", "4j", 0.5, 0, 0.2971], ["Zn", "4h", 0, 0.1937, 0.5]]}}, "values": {"formation_energy_eV_per_atom": -0.178, "energy_above_hull_meV_per_atom": 26, "cohesive_energy_eV_per_atom": 2.02, "band_gap_eV": 0.0, "states_at_fermi_level_per_eV_per_atom": 0.75, "unenhanced_sommerfeld_coefficient_mJ_per_K2_per_mol_of_atoms": 1.78, "density_g_per_cm3": 2.96, "volume_Å3_per_atom": 28.15, "magnetic_order": "none", "dimensions_of_bonding": 3, "is_polar": false, "nearest_neighbours_Å": {"Zn–Zn": 2.49, "Ca–Zn": 3.2}, "neighbours": {"Ca1": "4 Zn at 3.20 Å and 8 Ca (4 at 3.55 and 4 at 3.74 Å)", "Ca2": "6 Zn (2 at 3.27 and 4 at 3.29 Å) and 5 Ca (2 at 3.55, 1 at 3.56 and 2 at 3.74 Å)", "Zn": "1 Zn at 2.49 Å and 8 Ca (2 at 3.20, 2 at 3.27 and 4 at 3.29 Å)"}, "lowest_mixture_of_other_formulas": [{"formula": "Ca5Zn3", "space_group": "I4/mcm", "share_of_atoms": 0.8, "formation_energy_eV_per_atom": -0.191, "structure_is_from": "the Materials Project"}, {"formula": "CaZn", "space_group": "Pnma", "share_of_atoms": 0.2, "formation_energy_eV_per_atom": -0.252, "structure_is_by_analogy": true}], "energy_above_that_mixture_meV_per_atom": 26}, "notes_on_the_results": {"notes": ["Another structure of this formula, one built by analogy with a form of Ca₃Hg₂, in space group P4/mbm, lies 21 meV per atom below the crystal. That structure has a formation energy of −0.199 eV per atom and 28.8 Å³ per atom, and is listed with 10 atoms in its primitive cell. On its own mesh of k-points, that structure's gap is zero in r²SCAN.", "No lower state came from starting with parallel or opposed spins."]}, "run_times": {"relaxation_and_ground_state": ["The learned potential PET-MAD, first guess at the structure, which DFT may not use (5 atoms): 9 s on 4 vCPUs (AMD EPYC).", "r²SCAN single point, 10 runs: from 7 s (5 atoms, 72 k-points, spin-polarised) to 27 s (10 atoms, 120 k-points, spin-polarised, light settings) on 4 vCPUs, summing to 2.5 min.", "r²SCAN single point (10 atoms, 120 k-points, spin-polarised, light settings): 6 s on 16 vCPUs (AMD EPYC).", "r²SCAN relaxation (5 atoms, 288 k-points, 6 steps): 11 s on 4 vCPUs (AMD EPYC).", "r²SCAN relaxation (5 atoms, 600 k-points, 5 steps): 7 s on 16 vCPUs (AMD EPYC).", "r²SCAN single point with band energies (5 atoms, 360 k-points, bands at 244 k-points): 37 s on 4 vCPUs (Intel Xeon).", "Together these used 17 vCPU-minutes."]}}